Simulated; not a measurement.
{"series": "Permittivity and gap: anatase TiO₂ with 1 Nd for Ti in 8 formula units, made neutral, in the lowest arrangement found, stress-free", "what_changes": "what makes it neutral", "about": "These values are gathered from the members' own records, and the series may have further members that aren't given here. A pair of members is compared in the methods that have both. The methods disagree on it if two put it in opposite orders, each by more than any stated margin, and it's otherwise too close to tell if one is within that margin. Signs are counted likewise. A percentage is null where the mean size is within the margin. Agreement between methods doesn't show that they're right.", "quantities": [{"quantity": "1000 over the mean static permittivity", "methods_and_checks": ["DFT in VASP at 0 K, in small ordered cells, from structures that the learned potential PET-MAD proposed. Each functional has its own relaxations. A ferroelectric cell's permittivity is that of one frozen domain. So a dopant or strain that makes it more polar can lower it here, and yet raise it at room temperature, by bringing the Curie point nearer. No such permittivity has a check against measurements. Of the checks against measurements that bear on such cells, r²SCAN+rVV10 passed 1 and missed 3, as the members' records say. It missed the check of changes with doping and alloying. A doped cell is one arrangement in one shape of cell, either of which can decide the sign of a change."], "agreement": {"margin": 0.4, "all methods": {"on_each_pair's_order": {"agree": 1, "disagree": 0, "too_close_to_tell": 2}}, "LDA against r²SCAN+rVV10": {"on_each_pair's_order": {"agree": 2, "disagree": 0, "too_close_to_tell": 1}, "mean_difference": 5.03, "mean_absolute_difference_as_percent_of_the_mean_size": 25.2}}}, {"quantity": "the permittivity between fields of ±1 MV/cm along the most polarisable axis", "methods_and_checks": ["DFT in VASP at 0 K, in small ordered cells, from structures that the learned potential PET-MAD proposed. Each functional has its own relaxations. Of the checks against measurements that bear on such cells, r²SCAN+rVV10 passed none and missed 1, as the members' records say. A doped cell is one arrangement in one shape of cell, either of which can decide the sign of a change."], "agreement": {"margin": 2.3, "all methods": {"on_each_pair's_order": {"agree": 2, "disagree": 1}}, "LDA against r²SCAN+rVV10": {"on_each_pair's_order": {"agree": 2, "disagree": 1}, "mean_difference": -15.2, "mean_absolute_difference_as_percent_of_the_mean_size": 22.9}}}, {"quantity": "the gap, in eV", "methods_and_checks": ["DFT in VASP at 0 K, in small ordered cells, from structures that the learned potential PET-MAD proposed. Each functional has its own relaxations, but for the hybrids and any G₀W₀, which are on the r²SCAN+rVV10 structures. Of the checks against measurements that bear on such cells, HSE06 passed 1 and missed none, as the members' records say. A doped cell is one arrangement in one shape of cell, either of which can decide the sign of a change."], "agreement": {"margin": 0.02, "all methods": {"on_each_pair's_order": {"agree": 2, "disagree": 0, "too_close_to_tell": 1}}, "LDA against r²SCAN+rVV10": {"on_each_pair's_order": {"agree": 3, "disagree": 0}, "mean_difference": -0.397, "mean_absolute_difference_as_percent_of_the_mean_size": 14.8}, "HSE06 against r²SCAN+rVV10": {"on_each_pair's_order": {"agree": 3, "disagree": 0}, "mean_difference": 1.16, "mean_absolute_difference_as_percent_of_the_mean_size": 43.3}, "dielectric-dependent hybrid against r²SCAN+rVV10": {"on_each_pair's_order": {"agree": 3, "disagree": 0}, "mean_difference": 1.15, "mean_absolute_difference_as_percent_of_the_mean_size": 43.1}}}]}